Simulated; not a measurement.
{"formula": "SnSe2", "space_group": "P-3m1", "property": "point defect", "of": {"defect": "Se on Sn's site"}, "method": {"name": "r²SCAN+rVV10 supercell at one k-point, searched from several starting structures in PBEsol, corrected for its size, and set against HSE06's band edges", "program": "VASP 6.6.1, with our DFT code for the band edges and the permittivity, and pydefect 0.10.1 for the correction", "known_error": "This sort of defect wasn't checked systematically, but donors' levels deeper than 0.1 eV were 0.4 eV from measured ones on average, and anion vacancies' 0.6 eV; formation energies were 0.5 eV off for Schottky and Frenkel pairs, nearly all in halides, and a like calculation of neutral oxygen vacancies was 0.8 eV off."}, "notes": ["Charges from +2 to 0 were calculated, in a supercell of 54 atoms whose images lie 11.5 Å apart. There, at one mean-value k-point, away from Γ, VASP relaxed eight defect structures with PBEsol, and then, with r²SCAN+rVV10, the best at each charge that the defect held. A relaxation stops, often at its first step in the second functional, once it is predicted to gain under 4 meV more in the first or 8 meV in the second, and that gain is counted. One that runs out of steps may have up to 50 meV left. The size correction (after Kumagai and Oba) uses a static permittivity of 8 to 21 by axis.", "Only the nearest neighbours are listed, so longer bonds may be left out."], "caution": "Some of these results are doubtful; see the notes after them.", "values": {"host_band_gap_eV": 1.3, "stable_charges": [0], "further_charges_may_be_stable": true, "transition_levels": [], "formation_energy_with_fermi_level_at_valence_band_top_eV": {"0": 0.51}, "formation_energy_with_fermi_level_in_mid_gap_eV": 0.51, "growth_for_these_energies": {"favours_the_defect": "most", "chemical_potentials_from_elements_at_0_K_eV": {"Se": 0.0, "Sn": -1.33}, "in_equilibrium_with": ["elemental Se"]}, "opposite_growth": {"chemical_potentials_from_elements_at_0_K_eV": {"Se": -0.37, "Sn": -0.58}, "in_equilibrium_with": ["solid SnSe from the Materials Project"], "adds_to_formation_energy_eV": 1.12}}, "structure": {"cell": {"a": 3.825, "c": 6.232}, "sites": [["Sn", "1a", 0, 0, 0], ["Se", "2d", "1/3", "2/3", 0.2529]], "relaxed_in": "r²SCAN+rVV10", "starting_structure": "a measured one from the Crystallography Open Database"}, "ground_state": {"method": "r²SCAN+rVV10", "program": "our DFT code", "energy_above_hull_meV_per_atom": 0, "magnetic_order": "none"}, "notes_on_the_results": {"notes": ["Aligned by the mean electrostatic potential, HSE06's valence-band top lies 0.24 eV below r²SCAN+rVV10's, and its conduction-band bottom 0.16 eV above r²SCAN+rVV10's, whose gap is 0.90 eV with the supercell's settings. These values leave out spin–orbit coupling, which narrows the ground state's gap by 0.03 eV. Unless it is said below, a deep level stays put while those edges move, so its depth changes by that edge's shift.", "The defect is neutral at every Fermi level, with no level in the gap.", "At a charge of 0, it has 6 Se at 2.69 Å, where Sn had 6 Se at 2.71 Å.", "No run was made at a negative charge, since the search stops where PBEsol shows no level of the defect's own for more electrons, so such a state isn't ruled out.", "The remaining notes are on the crystal's structure and ground state.", "At its size, the gap in r²SCAN+rVV10 is typically 20 to 40% too narrow, by our tests, and can be under half the real one."]}, "run_times": {"this_property": ["Our DFT code, r²SCAN single point, 2 runs (3 atoms): 4 s (144 k-points) and 5 s (576 k-points) on 4 vCPUs (AMD EPYC).", "Our DFT code, r²SCAN single point with band energies, 4 runs (3 atoms): from 4 s (320 k-points, bands at 36 k-points) to 6 s (320 k-points, bands at 192 k-points) on 4 vCPUs (AMD EPYC), summing to 19 s.", "Our DFT code, HSE06 single point with band energies (3 atoms, 240 k-points, bands at 5 k-points): 42 s on 16 vCPUs (AMD EPYC).", "Our DFT code, r²SCAN DFPT Γ-point phonons, permittivity and Born charges with their ground state (3 atoms, 320 k-points, 320-point k-mesh for the density and further k-points of its own for the field's response): 48 s on 4 vCPUs (AMD EPYC).", "pydefect, finite-size charge corrections, 3 runs: 2 s each on 4 vCPUs (AMD EPYC), summing to 6 s.", "Its runs, timed or not, include those on the perfect crystal, and any on an element, but not those behind its hull of competing phases."]}}